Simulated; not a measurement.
{"formula": "MgScInS4", "space_group": "Imma", "property": "refractive index and optical absorption", "method": {"name": "r²SCAN by independent particles, moved to HSE06's gap, without excitons, local fields, phonons or spin–orbit coupling", "program": "dft", "known_error": "In our tests on 54 crystals with direct gaps over 1.2 eV, it missed the refractive index measured below the gap by 3% on average, while Abbe numbers were about a quarter too high, and absorption near the edge was often only half the measured."}, "notes": ["The onsets share the error of HSE06's gap. In our tests on 150 semiconductors to which it gave 1 to 4 eV, HSE06 missed the measured gap by 0.3 eV on average, and was up to about 1 eV too narrow in ionic ones.", "The remaining notes are on the crystal's structure and ground state.", "The gap in r²SCAN is typically 20 to 30% too narrow, by our tests."], "caution": "Some of these results are doubtful; see the notes after them.", "values": {"refractive_index_at_long_wavelengths": 2.43, "electronic_permittivity": 5.91, "refractive_index_at_589_nm": 2.59, "refractive_index_at_589_nm_by_polarisation": {"along a": 2.57, "along b": 2.61, "along c": 2.59}, "birefringence_at_long_wavelengths": 0.035, "birefringence_at_589_nm": 0.038, "abbe_number": null, "onset_of_direct_absorption_at_1_per_μm_eV": 1.8, "onset_above_band_gap_eV": 0.09, "onset_of_direct_absorption_at_10_per_μm_eV": 3.53, "direct_absorption_at_589_nm_per_μm": 1.7, "efficiency_of_an_ideal_solar_cell_0.5_μm_thick_by_direct_absorption_percent": 22.0}, "structure": {"cell": {"a": 7.534, "b": 7.568, "c": 10.73}, "sites": [["Mg", "4c", 0.25, 0.25, 0.25], ["Sc", "4a", 0, 0, 0], ["In", "4e", 0, 0.25, 0.6333], ["S", "8h", 0, 0.0198, 0.2393], ["S", "8i", 0.2349, 0.25, 0.0064]], "relaxed_in": "r²SCAN", "starting_structure": "a calculated one from the Alexandria database"}, "ground_state": {"method": "r²SCAN", "program": "dft", "energy_above_hull_meV_per_atom": 9, "magnetic_order": "none"}, "notes_on_the_results": {"notes": ["Every transition is moved up by 0.58 eV, which makes the least direct gap 1.70 eV, as in HSE06. That is also its band gap.", "The transition across r²SCAN's least direct gap, at Γ, is weak: its Kane energy 2|p|²/m is 0.78 eV, as a mean over polarisations (0.00 along a, 0.63 along b and 1.7 along c). That is summed over the 2 transitions within about 0.03 eV of the lowest. The first transition at that point whose mean Kane energy is 1 eV or more lies 2.02 eV higher.", "Some polarisation reaches 1 per μm at 1.76 eV, and at 2.99 eV all of them do, a spread of 1.23 eV. By axis, it is first reached at 1.78 eV along a, 2.99 eV along b and 1.76 eV along c.", "Up to 9 eV, the mean ε₂, smoothed, has peaks of 7.5 at 4.2 eV, 7.2 at 4.9 eV, 6.5 at 5.9 eV and 6.6 at 7.1 eV.", "Light of 589 nm lies above the direct gap, so the index there is the real part of a complex one, which we haven't tested and which can change fast with the wavelength. The mean index rises by 0.0658 from 656 to 486 nm, for an Abbe number of 24.1, which doesn't count, since the crystal absorbs at or near those wavelengths.", "Sunlight (AM1.5G) offers 22.4 mA/cm² above the band gap of 1.70 eV, of which a film 500 nm thick on a mirror, with no reflection at its front, absorbs 17.1. With only the radiative loss of a perfect absorber with that gap, a film's efficiency would be 22.0%."]}, "run_times": {"this_property": ["HSE06 single point with band energies (14 atoms, 48 k-points, bands at 1 k-point): 30 s on 16 vCPUs (AMD EPYC).", "r²SCAN single point with independent-particle optics, 2 runs (14 atoms, 72 k-points): 16 s (1 k-point for the optics, 31 empty bands) and 6.3 min (68 empty bands) on 4 vCPUs (AMD EPYC).", "Together these used 34 vCPU-minutes."]}}